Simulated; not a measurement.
{"formula": "BaAu2GeS4", "space_group": "I222", "property": "electronic permittivity and Born charges", "method": {"name": "HSE06 perturbation theory, with the ions held, on the structure from r²SCAN+rVV10", "program": "dft", "known_error": "In our tests of HSE06 on 19 crystals without moments, the electronic permittivity was typically 2% from the measured one, and at worst 35% too low."}, "notes": ["The indices and the reflectance, at normal incidence, hold well below the gap and above the vibrations, and the polarisability is by Clausius and Mossotti's relation. A single permittivity is a mean over directions, and the single index and the reflectance follow from the mean electronic permittivity. The principal indices are listed lowest first, and the birefringence is their spread.", "Tensors have x along a and y in the plane of a and b, and a Born tensor is that of the atom at its site's listed position, with a row for each direction of the field.", "The structure's stability wasn't tested in HSE06.", "The values leave out spin–orbit coupling."], "caution": "Some of these results are doubtful; see the notes after them.", "structure": {"cell": {"a": 6.365, "b": 7.697, "c": 8.048}, "sites": [["Ba", "2a", 0, 0, 0], ["Au", "4j", 0, 0.5, 0.1805], ["Ge", "2c", 0, 0, 0.5], ["S", "8k", 0.1976, 0.1696, 0.6636]], "relaxed_in": "r²SCAN+rVV10", "starting_structure": "a calculated one, made by putting other elements into a structure from the Materials Project or the Crystallography Open Database and relaxing it with the learned potential PET-OMat"}, "values": {"electronic_permittivity": 5.83, "refractive_index": 2.41, "principal_refractive_indices": [2.319, 2.378, 2.54], "birefringence": 0.221, "reflectance_below_the_gap": 0.172, "electronic_polarisability_Å3_per_formula_unit": 29.0, "electronic_permittivity_tensor": [[6.45, 0, 0], [0, 5.66, 0], [0, 0, 5.38]], "born_charges_e": [{"site": "Ba", "mean": 2.92, "tensor": [[2.28, 0, 0], [0, 3.05, 0], [0, 0, 3.43]]}, {"site": "Au", "mean": 0.45, "tensor": [[0.65, -0.06, 0], [-0.14, 0.65, 0], [0, 0, 0.06]]}, {"site": "Ge", "mean": 2.74, "tensor": [[3.48, 0, 0], [0, 1.86, 0], [0, 0, 2.88]]}, {"site": "S", "mean": -1.64, "tensor": [[-1.76, -0.48, -0.24], [-0.24, -1.55, -0.23], [0.08, -0.21, -1.61]]}]}, "ground_state": {"method": "r²SCAN+rVV10", "program": "dft", "energy_above_hull_meV_per_atom": 16, "magnetic_order": "none"}, "notes_on_the_results": {"notes": ["Those differ slightly, which adds to the error of any difference between the runs, and can by itself fail a check.", "The field's k-mesh was a little too coarse. So HSE06's response is corrected by two thirds of the change that r²SCAN shows from that mesh to a converged one, since HSE06's electronic permittivity changed by about that share in our tests. Uncorrected, the mean electronic permittivity is 5.73.", "Where the gap without exact exchange is narrow or closed, as it is here, HSE06's electronic permittivity can be far off.", "The remaining notes are on the crystal's structure and ground state.", "The crystal lies 16 meV per atom above another structure of this formula, one built by analogy with a form of BaAu₂SnS₄, in space group C222_1.", "At its size, the gap in r²SCAN+rVV10 is typically 20 to 40% too narrow, by our tests, and can be under half the real one."]}, "run_times": {"this_property": ["HSE06 single point (8 atoms, 45 k-points): 12 s on 16 vCPUs (AMD EPYC).", "HSE06 DFPT permittivity and Born charges with their ground state (8 atoms, 45 k-points): 14 min on 16 vCPUs (AMD EPYC).", "r²SCAN DFPT permittivity and Born charges with their ground state (8 atoms, 45 k-points): 2.5 min on 4 vCPUs (Intel Xeon).", "r²SCAN DFPT permittivity and Born charges with their ground state (8 atoms, 5×5×5 k-mesh, further k-points of its own for the field's response): 24 s on 16 vCPUs (AMD EPYC).", "Together these used 4.1 vCPU-hours."]}}